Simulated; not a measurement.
{"formula": "Na4Sc3NpS8", "space_group": "R-3m", "property": "Mössbauer parameters", "of": {"nucleus": "237Np"}, "method": {"name": "r²SCAN", "program": "dft", "known_error": "In our tests its isomer shifts missed 6 measured ones by 6 mm/s on average, of a range of 92."}, "notes": ["The parameters are for atoms at rest. They are calculated with harder PAW data than usual. Velocities are for the γ ray of 59.54 keV. The coupling is eQVzz, for the ground level's tabulated quadrupole moment Q of +3886 mb (Stone, IAEA, INDC(NDS)-0833, 2021).", "The isomer shift is against NpAl₂, from the density at the nucleus by a straight line that is fitted to the measured shifts of 6 sites. So few sites, of which only one is in a metal, make the known error itself unsure. The one of Np(VI) was missed by 16 mm/s when it was left out of the fit. We haven't compared this nucleus's calculated couplings with measured ones.", "Spin–orbit coupling is left out, which can move the gradients at and beside Np. In our tests it moved some heavy elements' by next to nothing, and Bi's in Bi₂Se₃ by over half.", "The gradients are those of the magnetic state, whose order, uneven filling of the orbitals or slight distortion can give a site a gradient or an asymmetry that the structure's symmetry forbids.", "The remaining notes are on the crystal's structure and ground state.", "A partly filled 5f shell has several states in r²SCAN, and a calculation can end in one that is up to 0.1 eV per atom above the lowest, with another gap and another ranking of the magnetic orders.", "The ground state's moments on neptunium are the spins alone, without the orbital moments that spin–orbit coupling brings. The real moments on neptunium, and their order, may be quite different, or they may vanish.", "r²SCAN puts the filled 5f levels of neptunium too high and the empty ones too low, so the real gap may be much wider than r²SCAN's.", "With spin–orbit coupling a gap in r²SCAN is usually too narrow, so it needn't be nearer the real one than the gap without.", "r²SCAN can choose the wrong magnetic order, or give one to a crystal that really has none."], "caution": "The crystal's structure or ground state is in some doubt; see the notes after the results.", "structure": {"cell": {"a": 7.701, "c": 19.728}, "sites": [["Na", "3a", 0, 0, 0], ["Na", "9e", 0.5, 0, 0], ["Sc", "9d", 0.5, 0, 0.5], ["Np", "3b", 0, 0, 0.5], ["S", "6c", 0, 0, 0.2387], ["S", "18h", 0.1585, 0.8415, 0.0927]], "relaxed_in": "r²SCAN", "starting_structure": "a calculated one from the Alexandria database"}, "values": {"sites": {"Np": {"isomer_shift_mm_per_s": 15, "quadrupole_coupling_mm_per_s": null}}}, "ground_state": {"method": "r²SCAN", "program": "dft", "energy_above_hull_meV_per_atom": 20, "magnetic_order": "antiferromagnetic", "kind_of_order_is_decided_in_this_method": false}, "notes_on_the_results": {"notes": ["At Np the calculation gives a quadrupole coupling eQVzz of +33.25 mm/s, from Vzz = +17.0 along c and η = 0, with Vzz in 10²¹ V/m².", "No quadrupole coupling is given as a value, since the f shell may be partly filled, and this calculation can't be relied on for which of its orbitals are filled.", "No hyperfine field is given, since at Np it usually comes mostly from the 5f electrons' orbital moment, which needs spin–orbit coupling.", "The remaining notes are on the crystal's structure and ground state.", "The magnetic order is undecided, since the states that were compared may fill their orbitals differently."]}, "run_times": {"this_property": ["r²SCAN single point with electric field gradients (32 atoms, 64 k-points, spin-polarised, 800 eV cutoff): 1.8 min on 16 vCPUs (Intel Xeon)."]}}